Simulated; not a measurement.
{"formula": "Tl2Cu3Br8", "space_group": "C2/m", "property": "relaxed structure and formation energy", "method": {"name": "r²SCAN+U+rVV10 (U = 3 eV on Cu)", "program": "our DFT code", "known_error": "On oxides, oxysalts and halides of mono- and divalent Cu in our tests, each left out of the fit of its elements' energies, it missed measured formation enthalpies by 0.02 eV per atom on average. Its competing phases and elements may have used any of our builds. Put on one zero, their energies agreed within 0.13 meV per atom in nine of ten, but about one magnetic run in fifty ended in another state."}, "notes": ["The values with spin–orbit coupling rest on a further run, with no atom moved. All the others leave it out. In our tests on six compounds, our DFT code and VASP differed by 0.01 eV per atom on average in the coupling's effect on the formation energy.", "The hull is built from a list of measured and predicted phases of these elements, in the same method. Most of those were relaxed by a learned potential and then loosely by DFT, which in a few left the potential's cell as it was.", "The energies of the metals with a U, and of O₂, F₂ and Cl₂, each have a shift that is fitted to measured formation enthalpies.", "The states at the Fermi level are averaged over about 0.1 eV.", "A label such as Cu1 counts that element's sites, in the structure's order.", "The formation energy is relative to hcp Tl, Cu's fitted energy and solid Br₂.", "Our list of phases has no other structure of this formula, so none was compared."], "caution": "Some of these results are doubtful; see the notes after them.", "structure": {"cell": {"a": 13.786, "b": 8.187, "c": 6.423, "beta": 105.51}, "sites": [["Tl", "4i", 0.2475, 0, 0.5252], ["Cu", "2a", 0, 0, 0], ["Cu", "4h", 0, 0.3336, 0.5], ["Br", "4i", 0.1334, 0, 0.8185], ["Br", "4i", 0.3734, 0, 0.2365], ["Br", "8j", 0.1006, 0.2382, 0.2631]], "relaxed_in": "r²SCAN+U+rVV10 (U = 3 eV on Cu)", "before_relaxation": {"source": "a calculated one from the Alexandria database", "space_group": "C2/m", "cell": {"a": 14.948, "b": 8.841, "c": 6.749, "beta": 110.2}, "sites": [["Tl", "4i", 0.2518, 0, 0.604], ["Cu", "2a", 0, 0, 0], ["Cu", "4h", 0, 0.3248, 0.5], ["Br", "4i", 0.1408, 0, 0.9108], ["Br", "4i", 0.3812, 0, 0.2731], ["Br", "8j", 0.0846, 0.2186, 0.2901]]}}, "values": {"formation_energy_eV_per_atom": -0.517, "energy_above_hull_meV_per_atom": 92, "band_gap_eV": 0.0, "states_at_fermi_level_per_eV_per_atom": 0.34, "unenhanced_sommerfeld_coefficient_mJ_per_K2_per_mol_of_atoms": 0.79, "density_g_per_cm3": 5.89, "volume_Å3_per_atom": 26.87, "magnetic_order": "none", "formation_energy_with_spin_orbit_eV_per_atom": -0.498, "band_gap_with_spin_orbit_eV": 0.0, "states_at_fermi_level_with_spin_orbit_per_eV_per_atom": 0.34, "dimensions_of_bonding": 3, "is_polar": false, "nearest_neighbours_Å": {"Cu–Br": 2.43, "Tl–Br": 2.76}, "neighbours": {"Tl": "6 Br at 2.76 to 3.05 Å [TlBr₆ octahedron, uneven bonds, angles 80 to 98°]", "Cu1": "6 Br (2 at 2.43 and 4 at 2.71 Å) [CuBr₆ octahedron, uneven bonds]", "Cu2": "4 Br (2 at 2.45 and 2 at 2.49 Å) and 1 Cu at 2.73 Å [CuBr₄, with angles of 99, 101, 114 and 143°]", "Br1": "1 Cu at 2.43 Å and 1 Tl at 2.76 Å (Cu–Br–Tl 166°)", "Br2": "2 Cu at 2.49 Å (66° apart) and 1 Tl at 2.86 Å", "Br3": "2 Cu at 2.45 and 2.71 Å (110° apart) and 2 Tl at 2.99 and 3.05 Å"}, "shortest_distances_of_other_pairs_Å": {"Tl–Cu": 3.78}, "lowest_mixture_of_other_formulas": [{"formula": "CuBr2", "space_group": "C2/m", "share_of_atoms": 0.577, "formation_energy_eV_per_atom": -0.451, "structure_is_from": "the Materials Project"}, {"formula": "Tl2CuBr3", "space_group": "Pnnm", "share_of_atoms": 0.231, "formation_energy_eV_per_atom": -0.819, "structure_is_by_analogy": true}, {"formula": "Tl2Br3", "space_group": "C2/c", "share_of_atoms": 0.192, "formation_energy_eV_per_atom": -0.826, "structure_is_from": "the Materials Project"}], "energy_above_that_mixture_meV_per_atom": 92}, "notes_on_the_results": {"notes": ["DFT reaches this structure both by itself and after a learned potential has taken the relaxation's first steps. No distortion of lower symmetry was looked for, except any that an order of spins or orbitals brings, so the crystal may be unstable against one.", "The crystal's relaxation moved far from the starting structure.", "Through its 6 Br, Tl shares edges with 2 Tl and 3 Cu, and corners with 5 Cu. Through its 6 Br, Cu1 shares edges with 2 Tl, and corners with 6 Tl and 4 Cu (Cu–Br–Cu 110°). Through its 4 Br, Cu2 shares edges with 2 Tl and 1 Cu, and corners with 2 Tl and 2 Cu (Cu–Br–Cu 110°).", "No lower state came from starting with parallel or opposed spins.", "Occupations of the d shells' natural orbitals, out of 1 for each spin, with U = 3 eV on Cu: Cu1, 1.00 × 3, 0.97, 0.91 in both spins; Cu2, 0.99 × 4, 0.97 in both spins.", "The crystal comes out as a metal with its U, which suits insulators: a U favours moments, and an order of charges or orbitals that would open a gap can be missed."]}, "run_times": {"relaxation_and_ground_state": ["The learned potential PET-MAD, first guess at the structure, which DFT may not use (13 atoms): 18 s on 4 vCPUs (AMD EPYC).", "Our DFT code, r²SCAN+U+rVV10 single point, 5 runs (13 atoms): from 9 s (60 k-points, light settings) to 38 s (24 k-points, spin-polarised) on 4 vCPUs (Intel Xeon), summing to 2.0 min.", "Our DFT code, r²SCAN+U+rVV10 single point, 9 runs: from 8 s (13 atoms, 60 k-points, spin-polarised, light settings) to 35 s (26 atoms, 30 k-points, spin-polarised, light settings) on 16 vCPUs (Intel Xeon), summing to 2.6 min.", "Our DFT code, r²SCAN+U+rVV10 search for the lowest filling of the orbitals, 2 runs (13 atoms, 9 k-points, spin-polarised, light settings): 5.4 to 9.1 min each on 4 vCPUs (Intel Xeon).", "Our DFT code, r²SCAN+U+rVV10 relaxation, 6 runs (13 atoms): from 14 s (48 k-points, 2 steps) to 5.6 min (120 k-points, spin-polarised, 21 steps) on 16 vCPUs (Intel Xeon), summing to 10 min.", "Our DFT code, r²SCAN+U+rVV10 single point with band energies (13 atoms, 252 k-points, bands at 185 k-points): 27 s on 16 vCPUs (Intel Xeon).", "Our DFT code, r²SCAN+U+rVV10 single point with density of states (13 atoms, 60 k-points, 480-point k-mesh for the density of states): 11 s on 16 vCPUs (Intel Xeon).", "Our DFT code, r²SCAN+U+rVV10+SOC single point with density of states (13 atoms, 60 k-points, 480-point k-mesh for the density of states): 50 s on 16 vCPUs (Intel Xeon).", "Together these used 4.9 vCPU-hours."]}}